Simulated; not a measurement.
{"formula": "ZnF3", "space_group": "R-3c", "property": "optical response and colour of a metal", "method": {"name": "r²SCAN", "program": "dft", "known_error": "In our tests on 21 metals, its reflectance near 633 nm missed the measured one by 4 percentage points in the median, but by 19 to 28 in copper, TiN and AuAl₂, and in an earlier test by 38 in VN."}, "notes": ["The spectrum is that of independent particles, without local fields or spin–orbit coupling. The free electrons' damping isn't calculated, but taken as 0.1 eV. The transitions between bands are smeared by 0.1 eV, and their lifetimes, which would smooth peaks and dips, are left out.", "A reflectance is a flat surface's at normal incidence, and the colour is that of its mirror reflection in daylight. They and ε are means over polarisations. The film is free-standing and has that mean ε, and the sunlight is AM1.5G. The sphere is far smaller than the wavelength, and a value for a range is a mean over photon energy. The dip is the lowest clear local minimum from 390 to 750 nm, and its place is only rough.", "These are the figures of the magnetic order that is given, and can change much with that order. The plasma energy and colour can be far off if the moments are false.", "The lowest plasmon is taken as the first energy at which ε₁ rises through zero with an ε₂ under 2, or under 5 if that zero is sharp. The strongest peak of energy loss can lie far higher.", "The remaining notes are on the crystal's structure and ground state.", "Without a U, r²SCAN can turn an insulating oxide or halide with moments into a metal.", "r²SCAN can give a metal moments that are too large, or that the real one lacks, and can choose the wrong order."], "caution": "The crystal's structure or ground state is in some doubt; see the notes after the results.", "structure": {"cell": {"a": 4.981, "c": 13.294}, "sites": [["Zn", "6b", 0, 0, 0], ["F", "18e", 0.3745, 0, 0.25]], "relaxed_in": "r²SCAN", "starting_structure": "a calculated one from the Alexandria database"}, "values": {"unscreened_plasma_energy_of_free_electrons_eV": 1.63, "least_unscreened_plasma_energy_over_polarisations_eV": 1.55, "polarisation_of_plasmon_and_onset": "along c", "lowest_plasmon_eV": 3.49, "interband_onset_eV": null, "width_of_clear_window_above_plasmon_eV": 7.43, "reflectance_percent": {"450 nm": 64, "550 nm": 42, "633 nm": 46, "650 nm": 47}, "permittivity_at_633_nm": {"ε1": -2.5, "ε2": 4.2}, "dip_in_reflectance": {"wavelength_nm": 560, "reflectance_percent": 41}, "interband_ε2": {"0.5 eV": 15, "0.75 eV": 18, "1 eV": 9.9, "1.25 eV": 7.6, "1.5 eV": 8.1, "2 eV": 4.0, "3 eV": 0.39, "5 eV": 0.17}, "plasmonic_quality_−ε1/ε2_at_633_nm": 0.59, "colour_CIELAB": {"L*": 74, "a*": 3, "b*": -16, "C*": 17}, "sunlight_absorbed_by_an_opaque_piece_percent": 51, "daylight_through_a_10_nm_film_percent": 68, "width_of_hyperbolic_range_eV": 0.0, "absorption_of_a_small_sphere_in_water_um2_per_um3": {"400 to 700 nm": 59, "700 to 1350 nm": 18}, "mean_interband_ε2_from_800_to_2500_nm": 11}, "ground_state": {"method": "r²SCAN", "program": "dft", "energy_above_hull_meV_per_atom": 101, "magnetic_order": "ferromagnetic"}, "notes_on_the_results": {"notes": ["The free electrons' plasma energy is 1.63 eV (1.6 across c and 1.8 along c). The plasmon is given for light polarised along c, where the crystal conducts best. With the transitions between bands, the lowest plasmon lies at 3.49 eV, where that polarisation's ε₁ rises through zero and ε₂, with the free electrons' part, is 0.32. By axis, the lowest plasmons are: 3.39 eV (a zero at 0.57 eV is too damped) across c and 3.49 eV along c.", "Up to 8 eV, the mean ε₂ of the transitions between bands has a local peak of 0.22 at 5.2 eV. For light polarised along c, the ε₂ of the transitions between bands is already over 1 at 0.3 eV, the lowest energy that is looked at, so no onset is given. But it falls under 1 higher up. Counting only energies below 5 eV, it stays there longest from 2.52 eV, and that stretch ends at 10.91 eV. It stays under 1 from the plasmon up to 10.91 eV, which is a clear window of 7.43 eV.", "At 633 nm, depending on the polarisation, it reflects 44% across c and 49% along c, a contrast of 5 points.", "Between 0.5 and 5 eV, a small sphere of it in water absorbs with its most prominent peak at 2.49 eV, where its cross-section for each volume is 121 μm² per μm³ and ε is −3.0 + 1.2i for the polarisation that absorbs most. The sphere's plasmon needs ε₁ near −3.5 and a small ε₂.", "From 0.57 eV to 0.72 eV, ε₁ is negative for one polarisation and positive for another, and that is the widest of several such stretches. But to count as hyperbolic it has to be larger in size than ε₂ in both, and no such range is 0.05 eV wide. Within that stretch it comes nearest at 0.64 eV, where ε is 1.4 + 16i across c and −2.6 + 22i along c.", "The remaining notes are on the crystal's structure and ground state.", "The Zn ions lie on a symmetry axis and, by a rough count from the net moment, may have their d level partly filled, and no run started from a Jahn–Teller distortion that alternates from ion to ion. So r²SCAN could have missed a gap that needs such a distortion, or an order of the orbitals or charges."]}, "run_times": {"this_property": ["r²SCAN single point with independent-particle optics (8 atoms, 1,024 k-points, 66 bands, k·p interpolation between the k-points, spin-polarised): 76 s on 4 vCPUs (Intel Xeon)."]}}